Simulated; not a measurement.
{"formula": "Be3N2", "space_group": "Ia-3", "property": "refractive index and optical absorption", "method": {"name": "r²SCAN by independent particles, moved to HSE06's gap, without excitons, local fields, phonons or spin–orbit coupling", "program": "dft", "known_error": "In our tests on 54 crystals with direct gaps over 1.2 eV, it missed the refractive index measured below the gap by 3% on average, while Abbe numbers were about a quarter too high, and absorption near the edge was often only half the measured."}, "notes": ["The remaining notes are on the crystal's structure and ground state.", "The gap in r²SCAN is typically 20 to 30% too narrow, by our tests."], "values": {"refractive_index_at_long_wavelengths": 2.04, "electronic_permittivity": 4.15, "refractive_index_at_589_nm": 2.06, "abbe_number": 59, "onset_of_direct_absorption_at_1_per_μm_eV": 6.27, "onset_above_band_gap_eV": 1.7, "onset_of_direct_absorption_at_10_per_μm_eV": 7.48, "direct_absorption_at_589_nm_per_μm": 0, "efficiency_of_an_ideal_solar_cell_0.5_μm_thick_by_direct_absorption_percent": 0.0}, "structure": {"cell": {"a": 8.114}, "sites": [["Be", "48e", 0.1043, 0.1361, 0.6302], ["N", "8a", 0, 0, 0], ["N", "24d", 0.271, 0, 0.25]], "relaxed_in": "r²SCAN", "starting_structure": "a measured one from the Crystallography Open Database"}, "ground_state": {"method": "r²SCAN", "program": "dft", "energy_above_hull_meV_per_atom": 0, "magnetic_order": "none"}, "notes_on_the_results": {"notes": ["Every transition is moved up by 0.58 eV, which makes the least direct gap 4.57 eV, as in HSE06. That is also its band gap.", "The transition across r²SCAN's least direct gap, at Γ, is forbidden or nearly so: its Kane energy 2|p|²/m is under 0.01 eV. The first transition at that point whose mean Kane energy is 1 eV or more lies 2.63 eV higher.", "Direct absorption that is under 1 per μm, but can still matter in a thick piece, begins at the least direct gap of 4.57 eV.", "The onsets share the error of HSE06's gap. In our tests on crystals other than halides to which it gave 4 to 6 eV, HSE06 missed 14 measured band gaps by 0.4 eV on average, nearly always too narrow, and 28 edges of absorption by as much, either way."]}, "run_times": {"this_property": ["HSE06 single point with band energies (40 atoms, 3×3×3 k-mesh, bands at 1 k-point): 23 s on 16 vCPUs (AMD EPYC).", "r²SCAN single point with independent-particle optics, 2 runs (40 atoms, 4×4×4 k-mesh): 15 s (1 k-point for the optics, 55 empty bands) and 3.2 min (79 empty bands) on 4 vCPUs (AMD EPYC).", "Together these used 20 vCPU-minutes."]}}